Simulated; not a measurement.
{"formula": "Y4AgBiS8", "space_group": "R3m", "property": "Seebeck coefficient against doping and temperature", "of": {"carriers": "holes"}, "method": {"name": "Boltzmann equation at a constant relaxation time, on r²SCAN's bands with spin–orbit coupling and without rVV10", "program": "The DFT code and BoltzTraP2 26.3.1", "known_error": "In our only tests with gaps over 1 eV in r²SCAN, on three oxides and TiCoSb, whose gaps reach 2.2 eV, it fell short of all 14 measured coefficients, typically by a third."}, "notes": ["BoltzTraP2 interpolated the bands from 157 k-points that symmetry leaves distinct, and misses further points near the edges by about 2 meV.", "Each mass is that of one parabolic band with as many holes and the same conductivity or Seebeck coefficient.", "The values without an axis are for grains of all orientations side by side.", "While one sign of carrier conducts, the coefficient depends on how the relaxation time changes with energy, and not on its length. The second set of values has scattering in proportion to the density of states, which in doped crystals missed measurements by more, nearly always falling short, and sometimes had the wrong sign.", "The highest power factor is sought among the dopings of 10¹⁷ to 10²¹ per cm³ that give the coefficient the carriers' own sign, and leave the Fermi level within 0.5 eV of the gap.", "Doping only moves the Fermi level in the static crystal's bands, which is crude at 10²¹ per cm³. Phonon drag and polarons are left out, and whether the crystal can be so doped or so heated isn't calculated.", "The remaining notes are on the crystal's structure and ground state.", "r²SCAN+rVV10 puts Cu's and Ag's filled d levels too high, so such a compound's gap is typically 0.6 to 1.1 eV too narrow, and can close.", "With spin–orbit coupling a gap in r²SCAN+rVV10 is usually too narrow, so it needn't be nearer the real one than the gap without."], "structure": {"cell": {"a": 7.982, "c": 19.795}, "sites": [["Ag", "3a", 0, 0, 0], ["Y", "3a", 0, 0, 0.2557], ["Y", "9b", 0.1708, 0.8292, 0.4626], ["Bi", "3a", 0, 0, 0.6383], ["S", "3a", 0, 0, 0.3885], ["S", "3a", 0, 0, 0.871], ["S", "9b", 0.1599, 0.8401, 0.7172], ["S", "9b", 0.1748, 0.8252, 0.2074]], "relaxed_in": "r²SCAN+rVV10", "starting_structure": "a calculated one from the Alexandria database"}, "values": {"net_doping_per_cm3": [1e+18, 1e+19, 1e+20, 1e+21], "seebeck_coefficient_microvolt_per_K": {"300 K": [582, 384, 188, 43], "600 K": [652, 454, 257, 77], "900 K": [693, 494, 297, 108]}, "seebeck_coefficient_with_scattering_by_density_of_states_microvolt_per_K": {"300 K": [561, 363, 166, 21], "600 K": [619, 420, 222, 35], "900 K": [655, 456, 258, 62]}, "seebeck_coefficient_by_axis_microvolt_per_K": {"a": {"300 K": [605, 407, 211, 55], "600 K": [678, 479, 282, 98], "900 K": [720, 522, 324, 135]}, "c": {"300 K": [576, 377, 182, 37], "600 K": [642, 444, 247, 66], "900 K": [681, 482, 285, 93]}}, "conductivity_over_relaxation_time_1e18_per_ohm_m_s": {"300 K": [0.028, 0.28, 2.8, 22], "600 K": [0.025, 0.25, 2.4, 19], "900 K": [0.02, 0.2, 1.9, 15]}, "conductivity_over_relaxation_time_by_axis_1e18_per_ohm_m_s": {"a": {"300 K": [0.0092, 0.092, 0.96, 11], "600 K": [0.0099, 0.099, 1.0, 9.4], "900 K": [0.0089, 0.089, 0.89, 7.8]}, "c": {"300 K": [0.066, 0.65, 6.3, 45], "600 K": [0.054, 0.54, 5.2, 37], "900 K": [0.041, 0.41, 4.0, 28]}}, "fermi_level_below_the_valence_band_top_eV": {"300 K": [-0.12, -0.06, 0.01, 0.17], "600 K": [-0.29, -0.17, -0.04, 0.15], "900 K": [-0.48, -0.3, -0.11, 0.11]}, "conductivity_mass_in_electron_masses": {"300 K": [1.0, 1.0, 1.0, 1.3], "600 K": [1.1, 1.1, 1.2, 1.5], "900 K": [1.4, 1.4, 1.5, 1.9]}, "seebeck_mass_in_electron_masses": {"300 K": [2.0, 2.0, 1.9, 1.4], "600 K": [1.7, 1.7, 1.7, 1.3], "900 K": [1.6, 1.6, 1.5, 1.3]}, "highest_power_factor_over_relaxation_time_1e10_W_per_m_K2_s": {"300 K": 9.9, "600 K": 19, "900 K": 23}, "doping_at_that_power_factor_per_cm3": {"300 K": 1e+20, "600 K": 3e+20, "900 K": 4e+20}, "seebeck_coefficient_at_that_power_factor_microvolt_per_K": {"300 K": 161, "600 K": 172, "900 K": 184}, "gap_of_these_bands_eV": 2.13}, "ground_state": {"method": "r²SCAN+rVV10", "program": "dft", "energy_above_hull_meV_per_atom": 63, "magnetic_order": "none"}, "notes_on_the_results": {"notes": ["The bands have a gap of 2.13 eV, against a gap of 2.33 eV without spin–orbit coupling.", "Within 0.3 eV of their top, the valence bands have maxima at a point near k = (0.07, 0.12, 1.5) (one valley, in one spin–orbit branch), at the zone-boundary point k = (0, 0, 1.5) (one valley, in one spin–orbit branch, 0.01 eV lower), at a point near k = (0.13, 0.13, 0) (one valley, in one spin–orbit branch, 0.25 eV lower), at Γ (one valley, shared by 3 bands of one spin, 0.27 eV lower) and further off at other points. Here k is in the reciprocal axes of the conventional cell. Valleys with a barrier of under 15 meV between them count as one. Where the coupling parts the spins, a valley that is named for a point may lie beside it."]}, "run_times": {"this_property": ["r²SCAN single point, 2 runs (14 atoms): 10 s (3×3×3 k-mesh) and 20 s (5×5×5 k-mesh) on 4 vCPUs (AMD EPYC).", "r²SCAN single point with band energies, 4 runs (14 atoms, 3×3×3 k-mesh): from 15 s (bands at 14 k-points) to 23 s (bands at 40 k-points) on 4 vCPUs (AMD EPYC), summing to 72 s.", "r²SCAN+SOC single point with band energies, 3 runs (14 atoms, 3×3×3 k-mesh): from 19 s (bands at 19 k-points) to 68 s (bands at 102 k-points) on 16 vCPUs (Intel Xeon), summing to 2.1 min.", "BoltzTraP2, band interpolation and Boltzmann transport (14 atoms, 24 bands, 157 irreducible k-points): 7 s on 4 vCPUs (AMD EPYC).", "BoltzTraP2, band interpolation and search for valleys (14 atoms, 24 bands, 157 irreducible k-points): 3 s on 4 vCPUs (AMD EPYC).", "Together these used 41 vCPU-minutes."]}}